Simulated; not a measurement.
{"formula": "NaCo2O4", "space_group": "Pmmn", "property": "refractive index and optical absorption", "method": {"name": "r²SCAN+U by independent particles, moved to HSE06's gap, without excitons, local fields, phonons or spin–orbit coupling", "program": "dft", "known_error": "We have no test on magnets, and in our tests on 54 other crystals with direct gaps over 1.2 eV, it missed the refractive index measured below the gap by 3% on average."}, "notes": ["In a magnet one shift for all transitions is crude, and those within an ion's own shell, which colour many such crystals, are missing.", "The onsets share the error of HSE06's gap. In our tests on 44 magnetic insulators of 3d metals, HSE06 missed the measured gap, mostly an edge of absorption, by 0.7 eV on average, and was usually too wide.", "The remaining notes are on the crystal's structure and ground state.", "In our tests on oxides, the gap in r²SCAN with a U missed measured ones by 0.5 eV on average, and was about as often too wide as too narrow.", "r²SCAN+U can choose the wrong magnetic order, or give one to a crystal that really has none."], "structure": {"origin_choice": 2, "cell": {"a": 5.625, "b": 11.051, "c": 4.845}, "sites": [["Na", "2a", 0.25, 0.25, 0.1551], ["Na", "2b", 0.25, 0.75, 0.4821], ["Co", "4c", 0, 0, 0], ["Co", "4e", 0.25, 0.0026, 0.5015], ["O", "4e", 0.25, 0.0882, 0.8401], ["O", "4e", 0.25, 0.5857, 0.1667], ["O", "8g", 0.0014, 0.5892, 0.6708]], "relaxed_in": "r²SCAN+U (U = 2.3 eV on Co)", "starting_structure": "a calculated one from the Materials Project"}, "values": {"refractive_index_at_long_wavelengths": 2.37, "electronic_permittivity": 5.63, "refractive_index_at_589_nm": 2.63, "refractive_index_at_589_nm_by_polarisation": {"along a": 2.75, "along b": 2.2, "along c": 2.89}, "birefringence_at_long_wavelengths": 0.481, "birefringence_at_589_nm": 0.691, "abbe_number": null, "onset_of_direct_absorption_at_1_per_μm_eV": 2.41, "onset_above_band_gap_eV": 0.07, "onset_of_direct_absorption_at_10_per_μm_eV": 2.86, "direct_absorption_at_589_nm_per_μm": 0, "efficiency_of_an_ideal_solar_cell_0.5_μm_thick_by_direct_absorption_percent": 14.1}, "ground_state": {"method": "r²SCAN+U", "program": "dft", "energy_above_hull_meV_per_atom": 0, "magnetic_order": "antiferromagnetic"}, "notes_on_the_results": {"notes": ["Every transition is moved up by 1.02 eV, which makes the least direct gap 2.34 eV, as in HSE06. That is also its band gap.", "The transition across r²SCAN+U's least direct gap is weak: its Kane energy 2|p|²/m is 0.03 eV, as a mean over polarisations (0.00 along a, 0.08 along b and 0.00 along c). The first transition at that point whose mean Kane energy is 1 eV or more lies 1.97 eV higher.", "Some polarisation reaches 1 per μm at 2.39 eV, and at 2.80 eV all of them do, a spread of 0.41 eV. By axis, it is first reached at 2.80 eV along a, 2.44 eV along b and 2.39 eV along c.", "Up to 9 eV, the mean ε₂, smoothed, has peaks of 5.3 at 3.9 eV and 8.1 at 5.5 eV.", "The mean index rises by 0.2755 from 656 to 486 nm, for an Abbe number of 5.9, which doesn't count, since the crystal absorbs at or near those wavelengths.", "Sunlight (AM1.5G) offers 8.4 mA/cm² above the band gap of 2.34 eV, of which a film 500 nm thick on a mirror, with no reflection at its front, absorbs 7.5. With only the radiative loss of a perfect absorber with that gap, a film's efficiency would be 14.1%."]}, "run_times": {"this_property": ["HSE06 single point with band energies (56 atoms, 12 k-points, bands at 4 k-points, spin-polarised): 3.3 min on 32 vCPUs (AMD EPYC).", "r²SCAN+U single point with independent-particle optics, 2 runs (56 atoms, 72 k-points, spin-polarised): 3.2 min (1 k-point for the optics, 148 empty bands) and 1.9 h (222 empty bands) on 16 vCPUs (AMD EPYC).", "Together these used 33 vCPU-hours."]}}